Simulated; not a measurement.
{"formula": "SrCaCr2O8", "space_group": "I-4m2", "property": "relaxed structure and formation energy", "method": {"name": "r²SCAN", "program": "dft", "known_error": "On oxides and halides in our tests, it missed measured formation enthalpies by 0.07 eV per atom and volumes by 1% on average. Its competing phases and elements may have used any of our builds. Put on one zero, their energies agreed within 0.13 meV per atom in nine of ten, but about one magnetic run in fifty ended in another state."}, "notes": ["A learned potential took the relaxation's first steps, and DFT finished it. No distortion of lower symmetry was looked for, except any that an order of spins or orbitals brings, so the crystal may be unstable against one.", "The hull is built from a list of measured and predicted phases of these elements, in the same method. Most of those were relaxed by a learned potential and then loosely by DFT, which in a few left the potential's cell as it was.", "In our tests the cohesive energies of 22 transition metals missed by 0.4 eV per atom on average, and a compound carries its elements' errors in proportion.", "A label such as Cr1 counts that element's sites, in the structure's order.", "Our list of phases has no other structure of this formula, so none was compared.", "In a chromate or an alkali metal's vanadate, the gap in r²SCAN can be too wide, as four were by 15 to 23% in our tests."], "values": {"formation_energy_eV_per_atom": -2.525, "energy_above_hull_meV_per_atom": 16, "cohesive_energy_eV_per_atom": 5.32, "band_gap_eV": 2.68, "gap_is_direct": true, "least_direct_gap_eV": 2.68, "density_g_per_cm3": 3.42, "volume_Å3_per_atom": 14.55, "magnetic_order": "none", "dimensions_of_bonding": 3, "is_polar": false, "nearest_neighbours_Å": {"Cr–O": 1.64, "Ca–O": 2.46, "Sr–O": 2.48}, "neighbours": {"Sr": "8 O (4 at 2.48 and 4 at 2.58 Å) [distorted SrO₈ triangular dodecahedron]", "Ca": "8 O (4 at 2.46 and 4 at 2.53 Å) [distorted CaO₈ triangular dodecahedron]", "Cr1": "4 O at 1.64 Å [CrO₄ tetrahedron]", "Cr2": "4 O at 1.64 Å [CrO₄ tetrahedron, angles 103 to 113°]", "O1": "1 Cr at 1.64 Å, 1 Ca at 2.46 Å and 1 Sr at 2.58 Å", "O2": "1 Cr at 1.64 Å, 1 Sr at 2.48 Å and 1 Ca at 2.53 Å"}, "shortest_distances_of_other_pairs_Å": {"Sr–Cr": 3.2, "Ca–Cr": 3.2}, "lowest_mixture_of_other_formulas": [{"formula": "CaCrO4", "space_group": "I4_1/amd", "share_of_atoms": 0.5, "formation_energy_eV_per_atom": -2.529, "structure_is_from": "the Materials Project"}, {"formula": "SrCrO4", "space_group": "P2_1/c", "share_of_atoms": 0.5, "formation_energy_eV_per_atom": -2.553, "structure_is_from": "the Materials Project"}], "energy_above_that_mixture_meV_per_atom": 16}, "structure": {"cell": {"a": 7.393, "c": 6.391}, "sites": [["Sr", "2a", 0, 0, 0], ["Ca", "2c", 0, 0.5, 0.25], ["Cr", "2b", 0, 0, 0.5], ["Cr", "2d", 0, 0.5, 0.75], ["O", "8i", 0.1786, 0, 0.653], ["O", "8i", 0.3262, 0, 0.0911]], "relaxed_in": "r²SCAN", "before_relaxation": {"source": "a calculated one from the Alexandria database", "space_group": "I-4m2", "cell": {"a": 7.51, "c": 6.456}, "sites": [["Sr", "2a", 0, 0, 0], ["Ca", "2c", 0, 0.5, 0.25], ["Cr", "2b", 0, 0, 0.5], ["Cr", "2d", 0, 0.5, 0.75], ["O", "8i", 0.1784, 0, 0.6542], ["O", "8i", 0.3262, 0, 0.0901]]}}, "notes_on_the_results": {"notes": ["Through its 8 O, Sr shares edges with 4 Ca and 2 Cr, and corners with 4 Cr. Through its 8 O, Ca shares edges with 4 Sr and 2 Cr, and corners with 4 Cr. Through its 4 O, Cr1 shares edges with 2 Sr, and corners with 4 Ca. Through its 4 O, Cr2 shares edges with 2 Ca, and corners with 4 Sr.", "The formation energy is relative to fcc Sr (ferromagnetic in r²SCAN, unlike the real metal; the moments lower that metal by about 8 meV per Sr atom), fcc Ca, antiferromagnetic bcc Cr and O₂ molecules.", "The relaxed crystal is itself among the listed phases, one from Alexandria.", "No moments survive from a start with parallel spins.", "The band gap is direct, at Γ."]}, "run_times": {"relaxation_and_ground_state": ["The learned potential PET-OMat, first guess at the structure, which DFT may not use (12 atoms): 9 s on 4 vCPUs (AMD EPYC).", "r²SCAN single point, 2 runs (12 atoms): 13 s (45 k-points, spin-polarised) and 17 s (6×6×6 k-mesh) on 4 vCPUs (AMD EPYC).", "r²SCAN relaxation (12 atoms, 45 k-points, 5 steps): 20 s on 4 vCPUs (AMD EPYC).", "r²SCAN single point with band energies, 2 runs (12 atoms, 45 k-points): 11 s (bands at 3 k-points) and 21 s (bands at 60 k-points) on 4 vCPUs (AMD EPYC).", "Together these used 6.1 vCPU-minutes."]}}